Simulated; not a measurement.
{"formula": "Zr3CTe", "space_group": "Cmcm", "property": "electric field gradients and quadrupole couplings", "method": {"name": "r²SCAN", "program": "dft", "known_error": "In our tests on 74 crystals, 83 quadrupole couplings of various elements lay typically 10% from the measured ones, and within 25% four times in five, though small ones can be far off."}, "notes": ["The gradients are for atoms at rest. Vzz is the tensor's principal value of largest size. A coupling is the size of eQVzz/h, for the isotope's tabulated quadrupole moment Q (Stone, IAEA, INDC(NDS)-0833, 2021). A site's number counts its element's sites in the structure's order.", "Spin–orbit coupling is left out, which can move the gradients at and beside Te. In our tests it moved some heavy elements' by next to nothing, and Bi's in Bi₂Se₃ by over half."], "caution": "Some of these results are doubtful; see the notes after them.", "structure": {"cell": {"a": 3.551, "b": 11.913, "c": 8.917}, "sites": [["Zr", "4c", 0, 0.0478, 0.25], ["Zr", "8f", 0, 0.377, 0.0503], ["C", "4a", 0, 0, 0], ["Te", "4c", 0, 0.7432, 0.25]], "relaxed_in": "r²SCAN", "starting_structure": "a calculated one from the Alexandria database"}, "values": {"sites": {"Zr1": {"Vzz_1e21_V_per_m2": -17.8, "asymmetry": 0.69, "Vzz_axis": "along c", "isotope": "91Zr", "quadrupole_coupling_size_MHz": 75.6, "highest_NQR_line_MHz": 21.1}, "Zr2": {"Vzz_1e21_V_per_m2": 5.44, "asymmetry": 0.02, "Vzz_axis": "at 84° to its shortest bond (to C)", "isotope": "91Zr", "quadrupole_coupling_size_MHz": 23.1, "highest_NQR_line_MHz": 6.94}, "C": {"Vzz_1e21_V_per_m2": -0.51, "asymmetry": 0.19}, "Te": {"Vzz_1e21_V_per_m2": -11.6, "asymmetry": 0.13}}}, "ground_state": {"method": "r²SCAN", "program": "dft", "energy_above_hull_meV_per_atom": 0, "magnetic_order": "none"}, "notes_on_the_results": {"notes": ["At C and Te, a coarser mesh of k-points may change the gradient by up to a quarter, or by 0.04 × 10²¹ V/m² where it is small."]}, "run_times": {"this_property": ["r²SCAN single point with electric field gradients, 2 runs (10 atoms): 13 s (1,080 k-points) and 21 s (2,304 k-points) on 16 vCPUs (AMD EPYC)."]}}